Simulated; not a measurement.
{"formula": "LaAlO3", "space_group": "R-3c", "property": "point defect", "of": {"defect": "N on O's site"}, "method": {"name": "HSE06 supercell at one k-point, with the atoms relaxed from where r²SCAN left them after a search in PBEsol, and corrected for its size, with r²SCAN's changes of energy in a larger supercell of 200 atoms", "program": "VASP 6.6.1, with our DFT code for the band gap and the permittivities, and pydefect 0.10.1 for the correction", "known_error": "Only two deep acceptors' levels were checked, which were 0.06 and 0.13 eV deeper than measured; those tests had no larger supercell and no relaxation in the hybrid."}, "notes": ["Charges from +3 to −1 were calculated, in a supercell of 80 atoms whose images lie 10.7 Å apart. There, at one mean-value k-point, away from Γ, VASP relaxed 31 defect structures with PBEsol, and then, with r²SCAN, the best at each charge that the defect held. A relaxation stops, often at its first step in the second functional, once it is predicted to gain under 4 meV more in the first or 8 meV in the second, and that gain is counted. One that runs out of steps may have up to 50 meV left. The size correction (after Kumagai and Oba) uses a static permittivity of 26 to 29 by axis.", "The remaining notes are on the crystal's structure and ground state.", "The gap in r²SCAN is typically 20 to 30% too narrow, by our tests."], "caution": "Some of these results are doubtful; see the notes after them.", "values": {"host_band_gap_eV": 5.42, "stable_charges": [3, 2, 0, -1], "further_charges_may_be_stable": true, "transition_levels": [{"charges": "+3/+2", "above_valence_band_eV": 1.26, "below_conduction_band_eV": 4.17}, {"charges": "+2/0", "above_valence_band_eV": 1.35, "below_conduction_band_eV": 4.07}, {"charges": "0/-1", "above_valence_band_eV": 1.95, "below_conduction_band_eV": 3.47}], "capture_of_a_carrier": {"charge_before": 0, "captures": "electron", "zero_phonon_line_eV": 3.47, "relaxation_energy_eV": 1.06, "mean_phonon_energy_meV": 63, "huang_rhys_factor": 16.7, "classical_barrier_to_nonradiative_capture_eV": 1.38, "emission_peak_if_radiative_eV": 2.41, "emission_width_at_300_K_eV": 0.66}}, "structure": {"cell": {"a": 5.368, "c": 13.11}, "sites": [["La", "6a", 0, 0, 0.25], ["Al", "6b", 0, 0, 0], ["O", "18e", 0.4704, 0, 0.25]], "relaxed_in": "r²SCAN", "starting_structure": "a measured one from the Crystallography Open Database"}, "ground_state": {"method": "r²SCAN", "program": "our DFT code", "energy_above_hull_meV_per_atom": 0, "magnetic_order": "none"}, "notes_on_the_results": {"notes": ["VASP then relaxed the perfect cell and five of the defect's structures in HSE06, on the same lattice. The perfect cell's atoms moved by up to 0.03 Å, which gained 0.05 eV, and the defect's structures were given the same moves beforehand. The valence-band top is the perfect cell's highest level, moved by r²SCAN's step from its k-point to the true top. The gap of 5.42 eV is HSE06's by our DFT code on r²SCAN's structure, plus the 0.11 eV by which relaxing widened it at the cell's k-point.", "With r²SCAN, VASP also relaxed the states that are stable or nearly so in a larger supercell, of 200 atoms whose images lie 14.2 Å apart, and corrected them likewise. That changed their energies by −0.14 eV at +3, 0.00 eV at +2, +0.01 eV at +1, −0.01 eV at 0 and −0.06 eV at −1. HSE06 wasn't run in that cell, and its energies at those charges are given the same changes.", "As the Fermi level rises through the gap, the defect's charge goes from +3 to +2, then 0, then −1. (+3/+2) lies 1.26 eV above the valence-band top and 4.17 eV below the conduction-band bottom. (+2/0) lies 1.35 eV above the valence-band top and 4.07 eV below the conduction-band bottom. It takes more than one electron at once, but there the charge +1 lies 0.08 eV higher, so near that a negative U isn't shown. (0/−1) lies 1.95 eV above the valence-band top and 3.47 eV below the conduction-band bottom.", "Counting from the valence-band top, the study from r²SCAN's energies, in HSE06's gap of 5.31 eV on r²SCAN's structure, has (+3/+1) at 1.03 eV; (+1/0) at 1.41 eV; (0/−1) at 2.04 eV.", "At a charge of −1, it has 2 Al at 1.89 Å and 4 La at 2.44 to 2.78 Å, where O had 2 Al at 1.91 Å and 4 La at 2.50 to 2.87 Å. At a charge of 0, with one unpaired electron and 70% of the atoms' spin on one N, it has 2 Al at 1.94 Å and 4 La at 2.54 to 2.86 Å, where O had 2 Al at 1.91 Å and 4 La at 2.50 to 2.87 Å. At a charge of +2, with one unpaired electron and 63% of the atoms' spin on one N, it has 1 O at 1.40 Å, 2 Al at 1.99 to 2.05 Å and 2 La at 2.83 Å, where O had 2 Al at 1.91 Å and 3 La at 2.50 to 2.69 Å (of which 1 La is now 2.76 Å away), and one O atom has moved 1.1 Å towards the defect's site. At a charge of +3, it has 2 O at 1.43 to 1.48 Å, 1 Al at 1.83 Å and 2 La at 2.42 to 2.68 Å, where O had 2 Al at 1.91 Å and 3 La at 2.50 to 2.69 Å (of which 1 La is now 3.63 Å away and 1 Al is now 3.31 Å away), and lies 1.4 Å off the site, and one O atom has moved 0.8 Å towards the defect's site.", "The defect's own relaxation in HSE06 gained 0.08 eV at +3, 0.04 eV at +2, 0.02 eV at +1, 0.01 eV at 0 and 0.01 eV at −1.", "At a charge of 0 the defect can capture an electron from the conduction-band bottom, which frees 3.47 eV. The atoms then move, by 2.6 amu^½ Å in mass-weighted distance, and give 1.06 eV to phonons, so the emission peaks at 2.41 eV. Of that relaxation, 0.41 eV is the correction for the cell's size, mostly for the ions' polarisation beyond it. The motion and its forces are only those within the cell. By the forces that set off that motion, the phonons' mean energy is 63 meV, and so the Huang–Rhys factor is 17. That makes the band 0.61 eV wide at half its height in the cold, and 0.66 eV at 300 K. The two states' parabolas cross 1.4 eV up, which is the classical barrier to capture without light. Any error in HSE06's gap passes into these energies. Stiff modes rule the phonons' mean energy, so the Huang–Rhys factor is a lower bound. In our one test, HSE06 put the emission of C in GaN 0.6 eV too low.", "At a charge of +1 at least one starting structure didn't settle, or rearranged the whole cell, and is left out. Much of the conduction-band bottom lies on La, whose 4f levels r²SCAN misplaces, so the defect's levels are less sure than usual.", "No charge more positive than +3 was calculated, though it may reach one, so a level may be missing. Only the nearest neighbours are listed, so longer bonds may be left out.", "HSE06 often makes so wide a gap too narrow, by a few tenths of an eV or, in the widest, by over 2 eV, so levels may lie further from one edge or both than is given, and one just inside the true gap may be missed."]}, "run_times": {"this_property": ["Our DFT code, r²SCAN single point (10 atoms, 108 k-points): 4 s on 4 vCPUs (AMD EPYC).", "Our DFT code, HSE06 single point with band energies (10 atoms, 4×4×4 k-mesh, bands at 1 k-point): 13 s on 16 vCPUs (AMD EPYC).", "Our DFT code, r²SCAN single point with band energies (10 atoms, 6×6×6 k-mesh, bands at 4 k-points): 5 s on 4 vCPUs (AMD EPYC).", "Our DFT code, r²SCAN DFPT Γ-point phonons, permittivity and Born charges with their ground state (10 atoms, 108 k-points, further k-points of its own for the field's response): 20 s on 16 vCPUs (Intel Xeon).", "pydefect, finite-size charge corrections, 43 runs: 1 to 4 s each on 4 vCPUs, summing to 1.8 min.", "Its runs, timed or not, include those on the perfect crystal, and the semilocal search for the defect's structures."]}}